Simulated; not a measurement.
{"formula": "La3Pd3Si", "space_group": "C2/m", "property": "electric field gradients and quadrupole couplings", "method": {"name": "r²SCAN", "program": "our DFT code", "known_error": "In our tests on 74 crystals, 83 quadrupole couplings of various elements lay typically 10% from the measured ones, and within 25% four times in five, though small ones can be far off."}, "notes": ["The gradients are for atoms at rest. Vzz is the tensor's principal value of largest size. A coupling is the size of eQVzz/h, for the isotope's tabulated quadrupole moment Q (Stone, IAEA, INDC(NDS)-0833, 2021). A site's number counts its element's sites in the structure's order."], "caution": "Some of these results are doubtful; see the notes after them.", "structure": {"cell": {"a": 11.203, "b": 4.166, "c": 15.274, "beta": 108.52}, "sites": [["La", "4i", 0.0213, 0, 0.3858], ["La", "4i", 0.1007, 0, 0.9227], ["La", "4i", 0.2403, 0, 0.2322], ["Pd", "4i", 0.3147, 0, 0.4667], ["Pd", "4i", 0.3791, 0, 0.9255], ["Pd", "4i", 0.4665, 0, 0.7609], ["Si", "4i", 0.255, 0, 0.614]], "relaxed_in": "r²SCAN", "starting_structure": "a calculated one from the Alexandria database"}, "values": {"sites": {"La1": {"Vzz_1e21_V_per_m2": 11.9, "asymmetry": 0.87, "Vzz_axis": "at 43° to its shortest bond (to Pd)", "isotope": "139La", "quadrupole_coupling_size_MHz": 59.2, "highest_NQR_line_MHz": 11.6}, "La2": {"Vzz_1e21_V_per_m2": 4.49, "asymmetry": 0.1, "Vzz_axis": "at 65° to its shortest bond (to Pd)", "isotope": "139La", "quadrupole_coupling_size_MHz": 22.4, "highest_NQR_line_MHz": 4.79}, "La3": {"Vzz_1e21_V_per_m2": 10.0, "asymmetry": 0.09, "Vzz_axis": "towards a neighbouring Pd", "isotope": "139La", "quadrupole_coupling_size_MHz": 49.9, "highest_NQR_line_MHz": 10.7}, "Pd1": {"Vzz_1e21_V_per_m2": 9.47, "asymmetry": 0.32, "isotope": "105Pd", "quadrupole_coupling_size_MHz": 151, "highest_NQR_line_MHz": 44.5}, "Pd2": {"Vzz_1e21_V_per_m2": 5.67, "asymmetry": 0.07, "isotope": "105Pd", "quadrupole_coupling_size_MHz": 90.4, "highest_NQR_line_MHz": 27.1}, "Pd3": {"Vzz_1e21_V_per_m2": -10.3, "asymmetry": 0.79, "isotope": "105Pd", "quadrupole_coupling_size_MHz": 165, "highest_NQR_line_MHz": 45.1}, "Si": {"Vzz_1e21_V_per_m2": 1.31, "asymmetry": 0.54}}}, "ground_state": {"method": "r²SCAN", "program": "our DFT code", "energy_above_hull_meV_per_atom": 59, "magnetic_order": "none"}, "notes_on_the_results": {"notes": ["The gradient at Pd1, Pd2 and Pd3 is what is left of large parts that cancel. In our repeats of gradients over 0.3 × 10²¹ V/m² that passed our other checks, our DFT code's and VASP's sizes differed by over a quarter at 3 of 36 sites of Pd and 12 of 55 of Pt.", "At Pd1, Pd2, Pd3 and Si, a coarser mesh of k-points may change the gradient by up to a quarter, or by 0.04 × 10²¹ V/m² where it is small.", "Where the asymmetry is near 1, Vzz's sign and axis say little."]}, "run_times": {"this_property": ["Our DFT code, r²SCAN single point with electric field gradients, 2 runs (14 atoms): 40 s (288 k-points) and 63 s (720 k-points) on 16 vCPUs (Intel Xeon)."]}}